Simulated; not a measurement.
{"material": "amorphous Si₈₃H₁₀N₇ at 2.344 g/cm³", "nominal_atomic_percent": {"H": 10.0, "N": 7.0, "Si": 83.0}, "how_its_cells_were_made": "Learned potentials (NEPs) cooled 6 melts of about 106 atoms (starting temperature 1900 to 2400 K) at 4.7 to 81 K/ps, at the stated density. Of several coolings of each, the amorphous one of lowest energy was annealed by the learned potential PET-MAD. The amorphous ones were 4 from NEP89 and 2 from the NEP fitted to PBEsol. VASP, in r²SCAN+rVV10 without spin, then relaxed each glass's atoms at 0 K. Springs hindered gas molecules from forming while it was hot. The density is an input. So fast a quench leaves far more dangling bonds than a real film has, and the composition may really crystallise or unmix.", "cell": "Number 4 of 6. One cell's values scatter about the glass's.", "atoms_in_the_cell": {"H": 10, "N": 8, "Si": 88}, "structure": {"method": "A learned potential's quench, last relaxed in r²SCAN+rVV10 by our DFT code.", "cubic_cell_side_angstrom": 12.248, "positions_angstrom": {"H": [[4.01, 0.57, 4.66], [4.74, 0.94, 2.31], [5.43, 0.34, 8.13], [6.6, 0.16, 5.83], [7.24, 2.62, 2.55], [7.7, 1.0, 4.09], [5.58, 3.83, 6.3], [7.9, 10.91, 3.73], [7.28, 1.58, 6.82], [5.04, 11.3, 3.79]], "N": [[5.4, 2.87, 0.65], [1.12, 4.42, 8.13], [3.27, 0.61, 0.09], [3.8, 2.39, 10.55], [4.83, 10.78, 1.32], [5.62, 0.4, 11.53], [10.03, 11.41, 10.73], [1.6, 6.03, 3.34]], "Si": [[0.89, 4.57, 2.61], [10.54, 10.38, 5.21], [1.82, 9.23, 3.97], [8.1, 4.74, 0.8], [9.81, 3.61, 10.4], [9.57, 11.11, 9.04], [8.22, 8.15, 7.36], [10.22, 3.95, 0.4], [1.53, 7.53, 2.43], [12.02, 3.58, 7.41], [2.47, 3.73, 5.48], [0.05, 0.95, 0.29], [7.17, 0.46, 10.73], [11.68, 11.86, 6.65], [4.49, 8.19, 7.4], [2.12, 8.54, 10.96], [5.46, 6.94, 4.46], [10.25, 8.94, 8.3], [4.19, 3.04, 8.98], [2.04, 0.8, 1.48], [7.19, 8.98, 9.34], [11.74, 11.3, 11.01], [0.3, 9.05, 7.88], [10.51, 7.83, 10.29], [11.91, 7.66, 1.1], [4.66, 1.78, 11.88], [1.45, 5.85, 5.09], [7.04, 6.6, 12.24], [10.22, 0.79, 7.93], [5.29, 4.82, 3.43], [5.45, 11.9, 2.51], [7.25, 11.23, 8.85], [0.5, 11.2, 8.72], [9.65, 0.15, 1.81], [9.39, 4.43, 4.14], [1.15, 11.37, 3.12], [7.55, 7.92, 3.95], [12.05, 5.36, 0.68], [6.75, 11.08, 6.49], [10.18, 8.62, 2.22], [3.53, 5.53, 12.06], [6.13, 4.28, 9.32], [0.64, 5.48, 9.43], [7.69, 12.21, 3.01], [7.16, 2.59, 0.8], [3.71, 10.08, 10.39], [2.79, 4.39, 7.66], [10.59, 5.65, 9.52], [11.05, 10.79, 2.93], [5.3, 6.12, 10.68], [8.42, 2.2, 7.53], [2.6, 2.92, 2.44], [1.15, 0.22, 5.23], [11.34, 2.31, 9.23], [0.09, 8.88, 5.59], [8.27, 9.61, 5.51], [4.16, 8.89, 4.12], [8.42, 8.12, 11.13], [6.87, 8.24, 1.72], [5.03, 8.28, 9.63], [4.35, 4.09, 1.39], [12.17, 9.0, 11.5], [4.46, 11.46, 12.06], [6.51, 4.73, 7.07], [1.42, 4.67, 11.41], [4.62, 10.13, 6.08], [0.69, 2.44, 10.91], [4.72, 9.09, 1.81], [7.46, 4.19, 2.91], [2.76, 11.76, 9.07], [11.46, 3.31, 3.68], [3.12, 7.68, 0.69], [8.5, 9.5, 0.71], [2.82, 6.67, 7.0], [10.82, 2.12, 1.75], [7.76, 2.66, 9.79], [11.46, 6.72, 5.51], [2.54, 1.15, 10.68], [4.11, 0.97, 7.8], [4.19, 2.89, 4.25], [8.7, 4.24, 6.4], [8.87, 11.63, 12.0], [3.38, 12.19, 5.87], [6.27, 6.93, 6.63], [1.65, 7.47, 8.89], [10.49, 5.41, 7.22], [0.52, 2.47, 5.45], [9.67, 6.83, 3.91]]}}, "density": {"method": "It's an input.", "g_per_cm3": 2.34}, "pressure": {"method": "The static pressure at that density, in r²SCAN+rVV10 by our DFT code.", "known_error": "It was within 1.5 GPa of VASP's in 19 films. It depends on the quench, and isn't a prediction of a deposited film's stress.", "gpa": 2.4}, "thermal_conductivity": {"method": "Calculated by the harmonic theory of Allen and Feldman, in r²SCAN+rVV10 without spin, by our plane-wave PAW DFT code. That relaxed the cell's atoms again at its volume, to 0.003 eV/Å, and found its force constants by perturbation theory, at 500 eV and the k-point (¼, ¼, ¼). They were interpolated to 4×4×4 wavevectors, with the long-ranged forces of the Born charges. A mode's diffusivity sums its couplings to the others by the heat flux, and we gave that sum's delta function a Gaussian's standard deviation of 1.2 meV, which is four spacings of the lower half of the modes. The modes have Bose–Einstein statistics, and the structure is frozen at every temperature. Anharmonicity, the long free paths of sound waves, any electrons' heat and a film's interfaces are left out.", "known_error": "It failed its check, and can read far too low. For 17 films of silicon nitride, silicon and carbon at room temperature, it gave a median 0.7 of the measured value, and 0.4 to 1.0 for eight in ten. It told them apart no better than one constant does. Hydrogenated silicon came out at a third of the measured value, and a bulk diamond-like carbon at under a tenth. Three carbon films read 0.8 to 1.5 at room temperature, and 0.4 to 0.9 at 100 K.", "cautions": ["Some of these results are doubtful; see the notes after them."], "at_300_k_w_per_m_k": 0.725, "along_x_y_and_z_at_300_k_w_per_m_k": [0.702, 0.752, 0.721], "by_temperature_w_per_m_k": {"100 K": 0.429, "150 K": 0.566, "200 K": 0.647, "250 K": 0.695, "300 K": 0.725, "400 K": 0.759, "500 K": 0.777, "600 K": 0.787}, "notes_on_the_results": {"cautions": ["In this cell, halving or doubling the Gaussian changes the value at 300 K by 11%.", "In this cell, halving or doubling the Gaussian changes the value at 100 K by 18%."]}}, "dielectric_response": {"method": "Perturbation theory in r²SCAN+rVV10 by our DFT code, on a shifted 2×2×2 mesh, with the ions' part from the harmonic modes at Γ. One soft mode can dominate that part in a cell.", "known_error": "These weren't checked against measurements, and defect levels in a quenched cell's gap can inflate them. In 16 cells the electronic constant was a median 7% above that of a method in VASP, and the static one 11%.", "electronic_dielectric_constant": 14.7, "static_dielectric_constant": 16.0, "mean_born_charges_e": {"H": -0.59, "N": -3.49, "Si": 0.38}}, "run_times": ["r²SCAN+rVV10 relaxation, perturbation theory with a field and Allen–Feldman sums in our DFT code (106 atoms): 868 s on 16 vCPUs (AMD EPYC)."]}